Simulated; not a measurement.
{"formula": "Y2FeSn6", "space_group": "Cmmm", "property": "Mössbauer parameters", "of": {"nucleus": "119Sn"}, "method": {"name": "r²SCAN", "program": "dft", "known_error": "In our tests its isomer shifts missed 27 measured ones by 0.12 mm/s on average, and its splittings were typically a quarter off, and too large for tin(II)."}, "notes": ["The parameters are for atoms at rest. Velocities are for the γ ray of 23.87 keV. The splitting has the sign of eQVzz, for the excited level's tabulated quadrupole moment Q of −132 mb (Stone, IAEA, INDC(NDS)-0833, 2021). A site's number counts its element's sites in the structure's order.", "The hyperfine field rests on the calculated magnetic order, leaves out its orbital and dipolar parts, and isn't given as a value. At Sb in Pd₂MnSb it was 15% too large (Phys. Rev. C 13, OSTI 7362589).", "The isomer shift is against CaSnO₃ or SnO₂, from the density at the nucleus by a straight line that is fitted to the measured shifts of 27 sites. How well it ranks similar crystals hasn't been tested.", "Spin–orbit coupling is left out, which can move the gradients at and beside Sn. In our tests it moved some heavy elements' by next to nothing, and Bi's in Bi₂Se₃ by over half.", "The gradients are those of the magnetic state, whose order, uneven filling of the orbitals or slight distortion can give a site a gradient or an asymmetry that the structure's symmetry forbids.", "Where the asymmetry is near 1, the signs and Vzz's axis say little.", "The remaining notes are on the crystal's structure and ground state.", "r²SCAN puts the magnetic metals Cr, Fe and Co too low in energy beside many of their compounds, so one that has been made can seem unstable, most of all where that element is among its competing phases. r²SCAN puts grey tin, the reference for Sn, about 0.1 eV per atom too far below white tin, the metal (against the real difference in Mehl et al., arXiv:2010.07168). So a metal's formation energy can be about 0.1 eV too high for each Sn atom, as our fit to measured intermetallics also finds, with a wide scatter. That changes its energy above the hull only where elemental Sn is a competing phase.", "r²SCAN can give a metal moments that are too large, or that the real one lacks, and can choose the wrong order."], "values": {"sites": {"Sn1": {"isomer_shift_mm_per_s": 2.08, "quadrupole_splitting_mm_per_s": -0.79, "Vzz_1e21_V_per_m2": 8.36, "asymmetry": 0.97, "Vzz_axis": "along a", "contact_hyperfine_field_T": null}, "Sn2": {"isomer_shift_mm_per_s": 2.09, "quadrupole_splitting_mm_per_s": -0.87, "Vzz_1e21_V_per_m2": 9.4, "asymmetry": 0.84, "Vzz_axis": "along c", "contact_hyperfine_field_T": null}, "Sn3": {"isomer_shift_mm_per_s": 2.11, "quadrupole_splitting_mm_per_s": 1.47, "Vzz_1e21_V_per_m2": -15.9, "asymmetry": 0.84, "Vzz_axis": "along c", "contact_hyperfine_field_T": null}}, "mean_isomer_shift_mm_per_s": 2.1}, "structure": {"cell": {"a": 4.352, "b": 23.124, "c": 4.439}, "sites": [["Y", "4i", 0, 0.1768, 0], ["Fe", "2c", 0.5, 0, 0.5], ["Sn", "4i", 0, 0.4303, 0], ["Sn", "4j", 0, 0.0709, 0.5], ["Sn", "4j", 0, 0.2929, 0.5]], "relaxed_in": "r²SCAN", "starting_structure": "a calculated one from the Open Quantum Materials Database"}, "ground_state": {"method": "r²SCAN", "program": "dft", "energy_above_hull_meV_per_atom": 47, "magnetic_order": "antiferromagnetic"}, "notes_on_the_results": {"notes": ["At Sn1 the calculation gives a contact hyperfine field of zero.", "At Sn2 the calculation gives a contact hyperfine field of size 0.5 T.", "At Sn3 the calculation gives a contact hyperfine field of size 5.6 T.", "By Löwdin's projections, Sn1's valence shell holds 1.46 s and 2.71 p electrons, of which the p orbital along the axis of Vzz holds 0.84 electrons, and the two across it 0.94 each on average; Sn2's valence shell holds 1.46 s and 2.72 p electrons, of which the p orbital along the axis of Vzz holds 0.83 electrons, and the two across it 0.94 each on average; Sn3's valence shell holds 1.42 s and 2.85 p electrons, of which the p orbital along the axis of Vzz holds 1.11 electrons, and the two across it 0.87 each on average. These counts move charge from anions to cations, so they compare only between sites with like neighbours, and to about 0.03 electron. In our tests such counts followed large changes of a gradient, but not always those of about 10%. In a few test crystals an s electron was worth about +3.6 mm/s of shift, and a p electron −0.4."]}, "run_times": {"this_property": ["r²SCAN single point with electric field gradients, 2 runs (18 atoms, spin-polarised): 57 s (400 k-points) and 68 s (240 k-points) on 16 vCPUs (AMD EPYC).", "r²SCAN single point (18 atoms, 240 k-points, spin-polarised): 1.7 min on 16 vCPUs (AMD EPYC).", "Together these used 61 vCPU-minutes."]}}